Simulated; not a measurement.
{"formula": "Ca2VO4Cl", "space_group": "Pbcm", "property": "point defect", "of": {"defect": "Cl vacancy"}, "method": {"name": "DD-RSH-CAM supercell at one k-point, with the atoms held where r²SCAN left them after a search in PBEsol, and corrected for its size", "program": "Our DFT code for the hybrid's energies, with VASP 6.6.1 for the search and the defect's orbitals, our DFT code for the band gap and the permittivities, and pydefect 0.10.1 for the correction", "known_error": "Seven anion vacancies' levels were 0.2 eV from measured ones on average. Those checks against measurement, and any on this hybrid's levels in the notes, took its energies from VASP, and weren't repeated with our DFT code's, which are used here."}, "notes": ["Charges from +1 to −1 were calculated, in a supercell of 64 atoms whose images lie 9.5 Å apart. There, at one mean-value k-point, away from Γ, VASP relaxed five defect structures with PBEsol, and then, with r²SCAN, the best at each charge that the defect held. A relaxation stops, often at its first step in the second functional, once it is predicted to gain under 4 meV more in the first or 8 meV in the second, and that gain is counted. One that runs out of steps may have up to 50 meV left. The size correction (after Kumagai and Oba) uses a static permittivity of 8.7 to 11.1 by axis.", "The remaining notes are on the crystal's structure and ground state.", "In our tests on thirteen oxides of pentavalent V, the gap in r²SCAN was from 13% narrower than the measured one to 30% wider, and more often wider."], "caution": "Some of these results are doubtful; see the notes after them.", "values": {"host_band_gap_eV": 6.8, "stable_charges": [1, 0], "further_charges_may_be_stable": true, "transition_levels": [{"charges": "+1/0", "above_valence_band_eV": 4.03, "below_conduction_band_eV": 2.77}]}, "structure": {"cell": {"a": 6.291, "b": 7.13, "c": 11.036}, "sites": [["Ca", "4c", 0.1207, 0.25, 0], ["Ca", "4d", 0.3603, 0.528, 0.25], ["V", "4c", 0.6258, 0.25, 0], ["O", "8e", 0.2107, 0.5651, 0.0286], ["O", "8e", 0.464, 0.231, 0.624], ["Cl", "4d", 0.0146, 0.808, 0.25]], "relaxed_in": "r²SCAN", "starting_structure": "a measured one from the Crystallography Open Database"}, "ground_state": {"method": "r²SCAN", "program": "our DFT code", "energy_above_hull_meV_per_atom": 0, "magnetic_order": "none"}, "notes_on_the_results": {"notes": ["VASP then ran DD-RSH-CAM on two of the defect's structures and on the perfect cell, with the atoms held. Those are the states that were stable in r²SCAN or might become so, and the hybrid hasn't tested any other charge. The valence-band top is the perfect cell's highest level, moved by r²SCAN's step from its k-point to the true top, and the gap of 6.8 eV is DD-RSH-CAM's by our DFT code. DD-RSH-CAM's share of exact exchange falls from 100% at short range to 30% at long range, which is the inverse of the crystal's electronic permittivity, and is half way between at 0.3 Å. Where a band edge is made of d levels whose shell isn't full, DD-RSH-CAM's gap can be far too wide: by 1 to 3 eV in the monoxides from MnO to NiO (Liu et al., 2020, J. Phys.: Condens. Matter 32, 015502). In our tests it is 0.7 eV too wide in TiO₂, whose shell is empty, and in LiCoO₂, whose cobalt has no moment, it is 6.5 eV where HSE06 gives 4.2. Our DFT code then ran each of VASP's DD-RSH-CAM supercells again, with its own PAW files, starting from VASP's spins, and sought no other spin. The hybrid's energies and forces, the potentials for its size corrections and the perfect cell's levels are all our DFT code's. VASP's runs give only the shapes and heights of the defect's orbitals, which decide whether a state counts, and the atoms' shares of the spin.", "As the Fermi level rises through the gap, the defect's charge goes from +1 to 0. (+1/0) lies 4.03 eV above the valence-band top and 2.77 eV below the conduction-band bottom. No negative state was found to be stable in the gap (but no starting structure put a second electron into the first one's distortion).", "Counting from the valence-band top, the study from r²SCAN's energies, in HSE06's gap of 4.9 eV, has (+1/0) at 3.45 eV. That puts (+1/0) 1.48 eV below HSE06's conduction-band bottom. That study's energy at a charge of 0 isn't plain r²SCAN's, whose self-interaction tends to spread a carrier. The trapped electron's energy is taken from its orbital, as calculated in the same structure without that carrier.", "At a charge of +1, its 4 nearest Ca (at first 2.83 to 2.95 Å away) move about 0.15 Å outwards, and its 8 nearest O (at first 3.24 to 3.43 Å away) move about 0.05 Å inwards. At a charge of 0, with one unpaired electron and 98% of the atoms' spin on one V, its 4 nearest Ca (at first 2.83 to 2.95 Å away) move about 0.15 Å outwards, and its 8 nearest O (at first 3.24 to 3.43 Å away) move by up to 0.1 Å outwards and 0.3 Å inwards.", "At a charge of 0, DD-RSH-CAM leaves a force of 1.2 eV/Å, net of any in the perfect cell, on an atom, so that state might gain up to some tenths of an eV by relaxing. With self-interaction taken out, the study in r²SCAN traps an electron 1.48 eV from the conduction-band bottom, at a charge of 0. Methods can differ by half an eV or more on such a carrier, even on one structure."]}, "run_times": {"this_property": ["Our DFT code, r²SCAN DFPT permittivity and Born charges with their ground state (32 atoms, 24 k-points, further k-points of its own for the field's response): 23 s on 16 vCPUs (AMD EPYC).", "Our DFT code, RPA@r²SCAN dielectric matrix at one q-point with its ground state (32 atoms, 2 k-points, 2,065 empty bands, 150 eV screening cutoff): 2.4 min on 16 vCPUs (Intel Xeon).", "Our DFT code, DD-RSH-CAM single point (32 atoms, 12 k-points): 3.8 min on 16 vCPUs (Intel Xeon).", "Our DFT code, DD-RSH-CAM's screened stand-in single point with band energies (32 atoms, 12 k-points, bands at 1 k-point): 2.0 min on 16 vCPUs (AMD EPYC).", "Our DFT code, r²SCAN single point (32 atoms, 24 k-points): 44 s on 4 vCPUs (Intel Xeon).", "Our DFT code, HSE06 single point with band energies (32 atoms, 12 k-points, bands at 1 k-point): 3.4 min on 16 vCPUs (Intel Xeon).", "Our DFT code, r²SCAN single point with band energies (32 atoms, 54 k-points, bands at 4 k-points): 11 s on 16 vCPUs (Intel Xeon).", "Our DFT code, r²SCAN DFPT Γ-point phonons, permittivity and Born charges with their ground state (32 atoms, 24 k-points, further k-points of its own for the field's response): 2.1 min on 16 vCPUs (Intel Xeon).", "pydefect, finite-size charge corrections, 9 runs: 2 to 4 s each on 4 vCPUs, summing to 23 s.", "Our DFT code, DD-RSH-CAM single point of a supercell, 3 runs (1 k-point): from 3.5 min (64 atoms) to 25 min (63 atoms, spin-polarised) on 4 vCPUs (Intel Xeon), summing to 37 min.", "Its runs, timed or not, include those on the perfect crystal, and the semilocal search for the defect's structures."]}}